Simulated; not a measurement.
{"formula": "Na2PbVCl6", "space_group": "R3", "property": "magnetic ground state among collinear orders", "method": {"name": "r²SCAN+U+rVV10 (U = 1 eV on V)", "program": "dft", "known_error": "On oxides and halides with a U in our tests, it told rightly whether a magnet has a net moment or is an antiferromagnet in 158 of 184, missed measured ordered moments by 0.3 μB on average, and gave an order to 10 of 11 that really have none. Its competing phases and elements may have used any of our builds. Put on one zero, their energies agreed within 0.13 meV per atom in nine of ten, but about one magnetic run in fifty ended in another state."}, "notes": ["The moments are spins alone, and a site's is that within a sphere whose radius is about 0.4 of its atom's shortest bond.", "The values with spin–orbit coupling rest on a further run, with no atom moved and the spins started along c. All the others leave it out.", "In our tests on five chlorides and bromides, the gap in r²SCAN with a U was up to 1.5 eV too narrow.", "With spin–orbit coupling a gap in r²SCAN+U+rVV10 is usually too narrow, so it needn't be nearer the real one than the gap without."], "caution": "Some of these results are doubtful; see the notes after them.", "values": {"magnetic_order": "ferromagnetic", "kind_of_order_is_decided_in_this_method": false, "net_moment_μB_per_formula_unit": 3.0, "magnetisation_T": 0.14, "site_moments_μB": {"V": 2.51}, "with_spin_orbit": {"sizes_of_spin_moments_μB": {"V": 2.51}, "net_spin_moment_μB_per_formula_unit": 3.0}, "without_it_on_the_same_k_points": {"sizes_of_spin_moments_μB": {"V": 2.51}, "net_spin_moment_μB_per_formula_unit": 3.0}, "list_of_orders": [{"order": "spins opposed in none of the V–V pairs at 6.84 Å and all at 7.30 Å", "energy_meV_per_magnetic_atom": -0.1}, {"order": "spins opposed in 2/3 of the V–V pairs at 6.84 Å and 1/3 at 7.30 Å", "energy_meV_per_magnetic_atom": -0.1}, {"order": "parallel spins", "energy_meV_per_magnetic_atom": 0}, {"order": "spins opposed in 2/3 of the V–V pairs at 6.84 Å and 2/3 at 7.30 Å", "energy_meV_per_magnetic_atom": 0.0}]}, "structure": {"cell": {"a": 6.842, "c": 18.42}, "sites": [["Na", "3a", 0, 0, 0], ["Na", "3a", 0, 0, 0.489], ["Pb", "3a", 0, 0, 0.1953], ["V", "3a", 0, 0, 0.6862], ["Cl", "9b", 0.0125, 0.3668, 0.4257], ["Cl", "9b", 0.0408, 0.6583, 0.268]], "relaxed_in": "r²SCAN+U+rVV10 (U = 1 eV on V)", "starting_structure": "a calculated one from the Alexandria database"}, "ground_state": {"method": "r²SCAN+U+rVV10", "program": "dft", "energy_above_hull_meV_per_atom": 51}, "notes_on_the_results": {"notes": ["By their coarse meshes of k-points, the list's energies can be several meV off.", "The lowest orders that were compared lie within 1 meV per magnetic atom of each other, so in this method the crystal would order only below about 10 K, if at all, unless other pairs of spins couple more strongly.", "The magnetic order is undecided, since the lowest states are too close to rank with confidence. One of them has opposed spins and no net moment, and the values are for another.", "No state is clearly lower than this one, of those found from five collinear starts. The list's distances and energies, per V, are from rougher runs with fewer k-points, on the structure relaxed from parallel spins. With the full k-points, and relaxed only where that promised a gain, the best other state lies 0.1 meV per V lower. That is so slight that parallel spins are shown by convention. The gap depends on the order: in r²SCAN+U+rVV10 and on the same k-points, another state, with opposed spins and no net moment, has a gap that is 0.20 eV wider. The list leaves out the state without moments, which lies at +3042."]}}